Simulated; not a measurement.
{"formula": "Rb3MgH5", "space_group": "I4/mcm", "property": "effective masses", "method": {"name": "r²SCAN without spin–orbit coupling or phonons, as the bare bands' conductivity masses, averaged over each edge's carriers at 300 K", "program": "The DFT code and BoltzTraP2 26.3.1", "known_error": "In our tests against HSE06 with spin–orbit coupling, r²SCAN's mean masses were 8% off for the electrons of 12 semiconductors and 13% off for the holes of nine, which were mostly too light."}, "notes": ["A carrier's mass is the harmonic mean over directions.", "The distance to the next band is the least at one k-point, among the states within 0.1 eV of the edge.", "Coordinates of k are in the reciprocal axes of the conventional cell.", "The remaining notes are on the crystal's structure and ground state.", "The gap in r²SCAN is typically 20 to 30% too narrow, by our tests."], "structure": {"cell": {"a": 7.885, "c": 12.296}, "sites": [["Rb", "4a", 0, 0, 0.25], ["Rb", "8h", 0.1794, 0.6794, 0], ["Mg", "4b", 0, 0.5, 0.25], ["H", "4c", 0, 0, 0], ["H", "16l", 0.1308, 0.6308, 0.3418]], "relaxed_in": "r²SCAN", "starting_structure": "a calculated one from the Materials Project"}, "values": {"electron_mass_mₑ": 0.81, "electron_masses_by_direction_mₑ": {"in the ab plane": 1.0, "along c": 0.57}, "electron_density_of_states_mass_mₑ": 1.9, "effective_density_of_conduction_states_at_300_K_per_cm3": 6.8e+19, "conduction_bottom_at": "near k = (0.33, 0, 0)", "distance_to_the_next_conduction_band_eV": 0.02, "hole_mass_mₑ": 1.4, "hole_masses_by_direction_mₑ": {"in the ab plane": 1.5, "along c": 1.3}, "hole_density_of_states_mass_mₑ": 1.3, "effective_density_of_valence_states_at_300_K_per_cm3": 3.9e+19, "valence_top_at": "Γ", "distance_to_the_next_valence_band_eV": 0.63}, "ground_state": {"method": "r²SCAN", "program": "dft", "energy_above_hull_meV_per_atom": 15, "magnetic_order": "none"}, "run_times": {"this_property": ["r²SCAN single point with band energies, 2 runs (18 atoms, 3×3×3 k-mesh): 6 s (bands at 1 k-point) and 11 s (bands at 22 k-points) on 4 vCPUs (AMD EPYC).", "r²SCAN single point with band energies, 5 runs (18 atoms, 3×3×3 k-mesh): from 7 s (bands at 47 k-points) to 15 s (bands at 320 k-points) on 16 vCPUs (AMD EPYC), summing to 52 s.", "BoltzTraP2, band interpolation and Boltzmann transport (18 atoms, 7 bands, 386 irreducible k-points): 8 s on 4 vCPUs (AMD EPYC).", "Together these used 16 vCPU-minutes."]}}